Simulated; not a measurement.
{"formula": "La2MgIn2", "space_group": "P4/mbm", "property": "Bader charges", "method": {"name": "r²SCAN, with Bader's analysis of the density", "program": "our DFT code", "known_error": "In our tests on over 100 crystals, our DFT code's and VASP's mean charges of an element differed by 0.01 e in the median, and by about 0.3 e at most, in perchlorates, where our DFT code's match a calculation with all the electrons."}, "notes": ["A Bader charge is not an oxidation state: in a salt it's usually smaller, and in an alloy it also counts how the atoms share the space.", "Our own script averages the atoms' charges, and gives any maximum of the density on a bond between two like atoms of a non-metal or metalloid to those atoms.", "Electrons between the atoms, as in an electride, count as an atom's unless the density has a maximum there."], "caution": "The crystal's structure or ground state is in some doubt; see the notes after the results.", "values": {"mean_charges_e": {"La": 1.25, "Mg": 0.97, "In": -1.73}, "mean_basin_volumes_Å3": {"La": 27.8, "Mg": 16.2, "In": 41.3}}, "structure": {"cell": {"a": 7.907, "c": 4.941}, "sites": [["La", "4g", 0.165, 0.665, 0], ["Mg", "2b", 0, 0, 0.5], ["In", "4h", 0.3649, 0.8649, 0.5]], "relaxed_in": "r²SCAN", "starting_structure": "a calculated one from the Alexandria database"}, "ground_state": {"method": "r²SCAN", "program": "our DFT code", "energy_above_hull_meV_per_atom": 61, "magnetic_order": "ferromagnetic"}, "notes_on_the_results": {"notes": ["The remaining notes are on the crystal's structure and ground state.", "DFT often gives a metal weak moments that the real one lacks, so this one's may not be real."]}, "run_times": {"this_property": ["Our DFT code, r²SCAN single point with Bader charges, 2 runs (10 atoms, 300 k-points, spin-polarised): 78 to 93 s each on 16 vCPUs (Intel Xeon)."]}}